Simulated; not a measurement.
{"formula": "CaSiO3", "space_group": "C2/c", "property": "point defect", "of": {"defect": "P on Si's site", "site": ["Si", "8f", 0.2066, 0.4615, 0.1249]}, "method": {"name": "DD-RSH-CAM supercell at one k-point, with the atoms held where r²SCAN left them after a search in PBEsol, and corrected for its size", "program": "VASP 6.6.1, with our DFT code for the band gap and the permittivities, and pydefect 0.10.1 for the correction", "known_error": "Seventeen donors' levels were 0.19 eV from measured ones on average, but the six deeper than 0.1 eV were 0.4 off and the worst 1.7."}, "notes": ["VASP then ran DD-RSH-CAM on four of the defect's structures and on the perfect cell, with the atoms held. Those are the states that were stable in r²SCAN or might become so, and the hybrid hasn't tested any other charge. The valence-band top is the perfect cell's highest level, moved by r²SCAN's step from its k-point to the true top, and the gap of 8.9 eV is DD-RSH-CAM's by our DFT code. DD-RSH-CAM's share of exact exchange falls from 100% at short range to 37% at long range, which is the inverse of the crystal's electronic permittivity, and is half way between at 0.3 Å.", "Only the nearest neighbours are listed, so longer bonds may be left out.", "In our tests on nine oxides of Zn, Cd or main-group metals, DD-RSH-CAM's gap was always wider than the measured one, by 0.7 eV on average. So this gap may be too wide, and levels may lie nearer one edge or both than is given.", "The remaining notes are on the crystal's structure and ground state.", "A real form can lie above another if it is made at high pressure or temperature. DFT can also misrank two forms, as r²SCAN puts rutile above anatase, and hcp Co above bcc.", "The gap in r²SCAN is typically 20 to 30% too narrow, by our tests."], "caution": "Some of these results are doubtful; see the notes after them.", "values": {"host_band_gap_eV": 8.93, "stable_charges": [1, -1], "transition_levels": [{"charges": "+1/-1", "above_valence_band_eV": 6.78, "below_conduction_band_eV": 2.15}]}, "structure": {"cell": {"a": 6.826, "b": 11.846, "c": 19.59, "beta": 90.65}, "sites": [["Ca", "4a", 0, 0, 0], ["Ca", "4e", 0, 0.0045, 0.25], ["Ca", "4e", 0, 0.3288, 0.25], ["Ca", "4e", 0, 0.6578, 0.25], ["Ca", "8f", 0.0111, 0.3355, 0.5004], ["Si", "8f", 0.0933, 0.1703, 0.6279], ["Si", "8f", 0.2016, 0.2027, 0.1222], ["Si", "8f", 0.2066, 0.4615, 0.1249], ["O", "8f", 0.0517, 0.0574, 0.8739], ["O", "8f", 0.0561, 0.2815, 0.8748], ["O", "8f", 0.1096, 0.3327, 0.1237], ["O", "8f", 0.1452, 0.1491, 0.1936], ["O", "8f", 0.1523, 0.1546, 0.0479], ["O", "8f", 0.1547, 0.4876, 0.6974], ["O", "8f", 0.1581, 0.4849, 0.5524], ["O", "8f", 0.1911, 0.1721, 0.7022], ["O", "8f", 0.2009, 0.1703, 0.5565]], "relaxed_in": "r²SCAN", "starting_structure": "a measured one from the Crystallography Open Database"}, "ground_state": {"method": "r²SCAN", "program": "our DFT code", "energy_above_hull_meV_per_atom": 17, "magnetic_order": "none"}, "notes_on_the_results": {"notes": ["Charges from +1 to −1 were calculated, in a supercell of 180 atoms whose images lie 11.8 Å apart. There, at one mean-value k-point, away from Γ, VASP relaxed 14 defect structures with PBEsol, and then, with r²SCAN, the best at each charge that the defect held. A relaxation stops, often at its first step in the second functional, once it is predicted to gain under 4 meV more in the first or 8 meV in the second, and that gain is counted. One that runs out of steps may have up to 50 meV left. The size correction (after Kumagai and Oba) uses a static permittivity of 7.6 to 10.1 by axis. Of three sites it is on the one that is lowest at a charge of +1, by 0.06 and 0.06 eV in PBEsol. Its other charges were started only there, and on another site its levels may differ.", "As the Fermi level rises through the gap, the defect's charge goes from +1 to −1. (+1/−1) lies 6.78 eV above the valence-band top and 2.15 eV below the conduction-band bottom. It takes more than one electron at once (negative U), and there the charge 0 lies 1.43 eV higher.", "Counting from the valence-band top, the study from r²SCAN's energies, in HSE06's gap of 6.5 eV, has (+1/−1) at 4.77 eV. That puts (+1/−1) 1.77 eV below HSE06's conduction-band bottom.", "At a charge of +1, it has 4 O at 1.49 to 1.58 Å, where Si had 4 O at 1.59 to 1.66 Å. At a charge of −1, it has 3 O at 1.57 to 1.71 Å, where Si had 4 O at 1.59 to 1.66 Å (of which 1 O is now 3.22 Å away), and lies 1.1 Å off the site.", "At a charge of −1, DD-RSH-CAM leaves a force of 1.1 eV/Å, net of any in the perfect cell, on an atom, so that state might gain up to some tenths of an eV by relaxing.", "At a charge of +1 at least one starting structure didn't settle, or rearranged the whole cell, and is left out.", "The remaining notes are on the crystal's structure and ground state.", "The crystal lies 17 meV per atom above another structure of this formula, a measured one (COD 9005777) in space group P-1."]}, "run_times": {"this_property": ["Our DFT code, r²SCAN DFPT permittivity and Born charges with their ground state (60 atoms, 12 k-points, further k-points of its own for the field's response): 55 s on 16 vCPUs (AMD EPYC).", "Our DFT code, RPA@r²SCAN dielectric matrix at one q-point with its ground state (60 atoms, 3 k-points, 3,304 empty bands, 100 eV screening cutoff): 7.5 min on 16 vCPUs (AMD EPYC).", "Our DFT code, DD-RSH-CAM single point (60 atoms, 9 k-points): 2.6 min on 32 vCPUs (AMD EPYC).", "Our DFT code, r²SCAN single point (60 atoms, 12 k-points): 9 s on 16 vCPUs (AMD EPYC).", "Our DFT code, HSE06 single point (60 atoms, 9 k-points): 1.7 min on 32 vCPUs (AMD EPYC).", "Our DFT code, r²SCAN single point with band energies (60 atoms, 30 k-points, bands at 4 k-points): 29 s on 16 vCPUs (AMD EPYC).", "Our DFT code, r²SCAN DFPT Γ-point phonons, permittivity and Born charges with their ground state (60 atoms, 12 k-points, further k-points of its own for the field's response): 4.5 min on 16 vCPUs (AMD EPYC).", "pydefect, finite-size charge corrections, 22 runs: 2 to 5 s each on 4 vCPUs (AMD EPYC), summing to 80 s.", "Its runs, timed or not, include those on the perfect crystal, and the semilocal search for the defect's structures."]}}